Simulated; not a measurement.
{"material": "amorphous Si₀.₈Sc₀.₂O₁.₆₃N₀.₁₈ on monolayer WSe₂", "family": "amorphous insulators on monolayer channels", "design": {"channel": "WSe2", "host": "Si", "guest": "Sc", "share": 0.2, "nitrogen": 0.1}, "what": "band alignment of amorphous Si₀.₈Sc₀.₂O₁.₆₃N₀.₁₈ and monolayer WSe₂, as the mean of 16 stacks", "method": "A stack is periodic, with one perfect trigonal prismatic sheet of 12 formula units between the two faces of a film of the insulator. The film was melted and quenched alone by the learned potential PET-MAD, with every mass set to 25 u, and four hydrogens on each face, which extra anions balance (two H₂O in an oxide). Restraints kept it within 21 Å, the anions apart, and each hydrogen on an anion near its face. That potential, with D3's dispersion, laid the sheet on the film and set the stack's height. Then r²SCAN+rVV10 relaxed its atoms for up to about eight steps at Γ, and r²SCAN at one other k-point lined up the sheet and the film's middle by the potentials at their atoms. The insulator's edges are medians over 6 cells of the glass alone, which PET-MAD quenched and r²SCAN relaxed. They are from PBE0 with 1/ε∞ of exact exchange, in one snapshot of PET-MAD's zero-point and 300 K vibrations. The sheet is cut from the 2H crystal, as r²SCAN+rVV10 relaxes that. Its edges are the free sheet's in HSE06, each moved as spin–orbit coupling moves r²SCAN's. The code is our DFT code, but for the crystal, the spin–orbit shifts and the glass's ε∞, which are VASP's. The optical permittivity is from r²SCAN in VASP.", "check_against_measurements": {"summary": "This method failed its check, against 20 barriers for holes by photoemission on MoS₂ and WS₂ of one or more layers. A change of insulator was 1.31 eV off (root mean square), where 0.5 was allowed and predicting no change gives 1.28. The values were 1.0 eV off, and the worst, one each of TiO₂ and ZnO, 2.5 eV. Three changes of channel on silica were 0.95 eV off, against 0.57. Six conduction edges by internal photoemission were from 0.4 eV too low to 1.4 eV too high. These figures are from before hydrogen was tethered to the anions in the melt. The channel's gap, which the barrier for electrons subtracts, is unchecked, as are the density, the permittivity and the bonds.", "properties": {}}, "caveats": ["The barriers rest on the dipoles of the film's faces, which the potential and the assumed amount of hydrogen set, and the standard errors leave that out. The potential feels no long-range field, and nothing keeps a film unpolarised. So a stack's barriers are for the film's middle, between faces whose own can differ by 2 eV. An insulator that is grown on a sheet may meet it quite differently, and its screening of the sheet's gap isn't included.", "A stack has a gap if r²SCAN gives it over 0.3 eV at its one k-point. The others are averaged in, and the mean is unsound if they are the majority.", "By our own rule, a cell is partly crystallised if its cations' strongest Bragg peak is over half a perfect crystal's. Glassy ones have 0.15 to 0.4 of it, and some lie between.", "The hybrid's gaps of these glasses can miss those of real films by about 2 eV either way. Silica's is 9.9 eV against a measured 8.9 (Afanas'ev and Stesmans, 2000).", "The quick quench leaves defects in some films, such as molecules of water, or silicon with under four anions."], "against_photoemission": "This very pair wasn't compared. In the check's SiO₂ on multilayer WSe₂, the insulator's conduction edge over the channel's valence edge is 0.41 eV below one group's measured value. Nitrogen moves the valence edge, and this design may miss by another amount.", "percent_of_stacks_with_a_gap": 100.0, "channel_gap_ev": 1.763, "values": {"electron_barrier_ev": 1.997, "hole_barrier_ev": 3.656, "insulator_gap_ev": 7.415, "density_g_cm3": 2.498, "optical_permittivity": 2.56}, "standard_errors_of_sampling": {"electron_barrier_ev": 0.184, "hole_barrier_ev": 0.155, "insulator_gap_ev": 0.19, "density_g_cm3": 0.011, "optical_permittivity": 0.011}, "standard_deviation_between_stacks_ev": 0.49, "with_the_glass_edges_from": {"r2scan": {"electron_barrier_ev": 0.942, "hole_barrier_ev": 2.028}, "hse06": {"electron_barrier_ev": 1.425, "hole_barrier_ev": 2.722}, "dielectric_dependent_pbe0_at_rest": {"electron_barrier_ev": 2.384, "hole_barrier_ev": 3.964}}, "partly_crystallised_but_counted_with_the_rest": {"stacks": "0 of 16", "cells_of_the_glass": "0 of 6"}, "estimate_for_four_sheets": {"how": "No such stack was calculated. Four free sheets' edges are placed by the potentials at their outermost sheet's atoms, in the monolayer's line-up. They are from a 6×6 k-mesh, which can widen the gap by about 0.1 eV.", "electron_barrier_ev": 2.113, "hole_barrier_ev": 3.713, "channel_gap_ev": 1.59}, "definitions": "The barrier for holes is the channel's valence edge less the insulator's, and that for electrons is the insulator's conduction edge less the channel's. By our own rule, the glass's valence edge passes over one filled level for every 20 anions, which in oxides usually puts it 0.2 to 0.7 eV under the highest, and with nitrogen can put it further. Its conduction edge passes over up to as many empty levels that are spread over fewer than ten atoms.", "run_times": ["r²SCAN and HSE06 on the channel in our DFT code, 2 runs (3 to 12 atoms): 24 to 45 s each on 16 vCPUs (AMD EPYC, Intel Xeon).", "melt, quench and vibrations of the glass with PET-MAD, 6 runs (115 atoms): 2,435 to 3,350 s each on 4 vCPUs (AMD EPYC).", "r²SCAN relaxation of the glass in our DFT code, 6 runs (115 atoms): 192 to 335 s each on 16 vCPUs (AMD EPYC, Intel Xeon).", "levels of the glass in our DFT code, once with HSE06 and twice with dielectric-dependent PBE0, 6 runs (115 atoms): 290 to 438 s each on 16 vCPUs (AMD EPYC, Intel Xeon).", "melt and quench of the film with PET-MAD, 16 runs (152 atoms): 2,594 to 3,321 s each on 4 vCPUs (AMD EPYC).", "relaxation of the sheet on the film with PET-MAD and D3, 16 runs (188 atoms): 354 to 867 s each on 4 vCPUs (AMD EPYC, Intel Xeon).", "r²SCAN+rVV10 relaxation of the stack in our DFT code, 16 runs (188 atoms): 85 to 270 s each on 16 vCPUs (AMD EPYC, Intel Xeon)."]}